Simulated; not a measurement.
{"molecule": "Nb(NtBu)H2", "what": "How (tert-butylimido)dihydridoniobium ionises, takes up an electron and breaks into ions, in the gas", "formula": "C4H11NNb", "ligands": {"NtBu": "tert-butylimido"}, "about": "Each species is calculated as one molecule in vacuum, in its lowest form found. Molecules are chosen to fill series, and some have never been made.", "series": ["The ions of M(NtBu)H2, in the gas", "The ions of Nb(NtBu)X2, in the gas", "The ions of Nb(NtBu)Hₙ, in the gas", "Ions by the loss of NtBu from M(NtBu)H2, in the gas", "Ions by the loss of NtBu from Nb(NtBu)X2, in the gas", "Ions by the loss of NtBu from Nb(NtBu)Hₙ, in the gas", "Ions by the loss of H from M(NtBu)H2, in the gas", "Ions by the loss of X from Nb(NtBu)X2, in the gas", "Ions by the loss of H from Nb(NtBu)Hₙ, in the gas"], "method": {"program": "PySCF 2.15.1, with density fitting. Our own code converges most of its orbitals, by direct minimisation, moves the atoms, and does some of its sums in a faster order.", "structures": "Relaxed in ωB97X-D3(BJ) and def2-TZVP (def2-SVP on C and H past 12 atoms), with core potentials beyond Kr, and with diffuse s and p functions for an anion. Differences of its forces gave the harmonic vibrations. Hirshfeld's charges and spins rest on spherical, spin-restricted Hartree–Fock atoms in their ground configurations, with fractional fillings.", "search": "A neutral's shapes, conformers and spins were searched with the learned potential OrbMol-v2, and then with DFT. Each ion was relaxed in its likely spins, first in def2-SVP, from the neutral's structure, from forms that the potential proposed and, with up to 8 atoms, from stretched and bent ones. It's the lowest form that any start reached, even if its bonds changed. Other isomers weren't searched for, and may lie lower.", "energies": "Differences of single points on those structures, with all electrons and scalar relativity (X2C), in x2c-TZVPPall with diffuse s, p and d functions (on H, x2c-TZVPall with a diffuse s). Each electronic state is the lowest found in ωB97X-D3(BJ), and the other methods start from it. Open shells are unrestricted, and so is a singlet where that was found to lower it. The main method is ωB97M-V, whose VV10 term is added after convergence, and B2GP-PLYP is a double hybrid. Each species has the spin that is lowest in ωB97M-V, unless all three other functionals put another lower. PBE0, and r²SCAN more so, tend to spread a hole or an extra electron too widely, which makes such ions too stable. An anion counts only if it holds its electron, in ωB97M-V and at its own structure, since the energy of one that doesn't depends on the basis.", "CCSD(T)": "On BHandHLYP's determinant of the same state, in x2c-QZVPPall with diffuse s to f functions (on H, x2c-TZVPPall with diffuse s and p). The empty orbitals are cut to the natural ones with fillings over about 10⁻⁴, and MP2 adds the rest. The valence is correlated, with the outer core of groups 1 to 12 and the filled d shell of groups 13 and 14. It isn't extrapolated to a complete basis.", "shared_terms": "Every method's value includes the same spin–orbit shift, from two-component X2C with Boettger's screening, in a split-valence basis, with 30% exact and 70% non-collinear Slater exchange, whose spin part is scaled where a transition metal's spin would otherwise change. In tests that scaling itself lowered a state by up to 0.14 eV (2% of an ionisation energy), and which states had it isn't recorded. The shift can also miss much of a degenerate level's lowering, which matters most in small radicals of heavy metals. Adiabatic values and thresholds are for 0 K, with the same unscaled zero-point energies. Vertical ones have none. An affinity is positive where the anion lies below the neutral.", "neutrals_whose_search_was_refined_in_PBE0-D3(BJ)_in_dft": ["Nb(NtBu)H2"]}, "checks_against_measurements": ["On 24 measured vertical ionisation energies of transition metals' compounds (d⁰ and d¹⁰ halides and oxides, metallocenes and two carbonyls), ωB97M-V is off by a mean of 0.22 eV (2.3%), which passes the limit of 5% that was set beforehand, as do its trends. It had no case like this one, so this counts as unchecked.", "On 23 measured adiabatic ionisation energies of transition metals' compounds (small oxides, carbonyls, Cp compounds and three monofluorides), ωB97M-V is off by a mean of 0.22 eV (2.9%), which passes the limit of 5% that was set beforehand, as do its trends. It had no case like this one, so this counts as unchecked.", "On 36 measured adiabatic electron affinities of transition metals' compounds (mostly oxides and carbonyls, with only two halides), ωB97M-V is off by a mean of 0.20 eV (9.8%), which passes the limit of 12% that was set beforehand, as do its trends. It had no case like this one, so this counts as unchecked.", "On 14 measured vertical detachment energies (two thirds of them of metal halides' closed-shell anions), ωB97M-V is off by a mean of 0.13 eV (2.7%), but that is too few to judge. It gave no value for 1 more. Its mean signed error is -2.0%, and its largest is 0.22 eV. Its differences between related molecules are 17% off, and 5 of the 5 that are clearly not zero have the right sign. The other methods' mean errors are PBE0-D3(BJ) 11.1% on 14, r²SCAN-D4 15.0% on 14, B2GP-PLYP-D3(BJ) 5.4% on 14, CCSD(T) 1.2% on 14.", "On 16 measured thresholds of dissociative ionisation (of halomethanes, three hydrides and three carbonyls), ωB97M-V is off by a mean of 0.25 eV (2.1%), which passes the limit of 3% that was set beforehand, as do its trends. It had no case like this one, so this counts as unchecked.", "Vertical affinities and the other thresholds have no check of their own."], "check_of_the_search": "120 of these molecules, of up to 25 atoms, were drawn at random and calculated again from other starts, with twice the search. Of 63 main-group ones, 59 kept their ionisation energies and adiabatic affinity within 0.05 eV (about 0.5% of an ionisation energy), and in 1 a value changed by over 0.2 eV or only one search found the ion. Of 57 with a transition metal, 54 kept their ionisation energies and adiabatic affinity within 0.05 eV (about 0.5% of an ionisation energy), and in none a value changed by over 0.2 eV or only one search found the ion.", "check_in_a_second_code": "Psi4 1.11 repeated ωB97M-V's single points for 56 small molecules drawn at random, from its own first guess and with no search for the electronic state. Of 99 adiabatic ionisation energies and affinities, 88 agree within 0.02 eV (about 0.2% of an ionisation energy, or 1% of an affinity), and 9 differ by over 0.1 eV. In 8 of those Psi4's total energies are the higher, as they would be if it stopped in a higher state. The median difference is 0.3 meV. ", "doubts": ["Some of these results are doubtful; see the notes after them."], "ionisation": {"vertical_ionisation_energy": {"eV": {"ωB97M-V": 7.16, "PBE0-D3(BJ)": 7.13, "r²SCAN-D4": 7.12, "B2GP-PLYP-D3(BJ)": 6.94, "CCSD(T)": 7.05}, "agreement": "They agree on its sign, and span 0.22 eV (3% of ωB97M-V's).", "of_which_eV": {"spin–orbit": 0.0}}, "adiabatic_ionisation_energy": {"the_ion_is": "rearranged", "eV": {"ωB97M-V": 6.86, "PBE0-D3(BJ)": 6.83, "r²SCAN-D4": 7.01, "B2GP-PLYP-D3(BJ)": 7.19, "CCSD(T)": 7.2}, "agreement": "They agree on its sign, and span 0.37 eV (5% of ωB97M-V's).", "of_which_eV": {"zero-point": 0.15, "spin–orbit": 0.0}}, "the_ion's_relaxation_from_the_neutral's_structure_in_ωB97M-V_eV": -0.44, "the_orbital_that_is_emptied_in_ωB97M-V": {"percent_on": {"Nb 4d": 79, "Nb 5s": 16, "beyond the free atoms' filled and partly filled shells": 4}, "rms_radius_Å": 1.4, "without_that_electron_it_is_a": "singlet"}, "notes": ["Nb(NtBu)H2⁺ has 1 new Nb–C contact at a bonding distance (2.51 Å), 1 new Nb–H contact at a bonding distance (2.14 Å) and 1 new N–H contact at a bonding distance (1.02 Å).", "A spectrum is unlikely to show the adiabatic value, since that form is so unlike the neutral, and a barrier may lie between them.", "In the search's def2-SVP, the lowest form with the neutral's bonds is a singlet 0.2 eV higher, which may not be a minimum."]}, "attachment": {"vertical_electron_affinity": {"eV": {"ωB97M-V": 0.52, "PBE0-D3(BJ)": 0.51, "r²SCAN-D4": 0.51, "B2GP-PLYP-D3(BJ)": 0.36, "CCSD(T)": 0.49}, "agreement": "They agree on its sign, and span 0.16 eV (31% of ωB97M-V's).", "of_which_eV": {"spin–orbit": 0.0}}, "adiabatic_electron_affinity": {"eV": {"ωB97M-V": 1.14, "PBE0-D3(BJ)": 1.06, "r²SCAN-D4": 1.03, "B2GP-PLYP-D3(BJ)": 0.91, "CCSD(T)": 1.07}, "agreement": "They agree on its sign, and span 0.23 eV (20% of ωB97M-V's).", "of_which_eV": {"zero-point": 0.11, "spin–orbit": 0.0}}, "anion's_vertical_detachment_energy": {"eV": {"ωB97M-V": 1.55, "PBE0-D3(BJ)": 1.56, "r²SCAN-D4": 1.54, "B2GP-PLYP-D3(BJ)": 1.37, "CCSD(T)": 1.45}, "agreement": "They agree on its sign, and span 0.19 eV (12% of ωB97M-V's).", "of_which_eV": {"spin–orbit": 0.0}}, "the_ion's_relaxation_from_the_neutral's_structure_in_ωB97M-V_eV": -0.51, "the_extra_electron's_orbital_in_the_relaxed_anion_in_ωB97M-V": {"percent_on": {"Nb 4d": 99}, "rms_radius_Å": 1.3, "without_that_electron_it_is_a": "doublet"}}, "breaking": {"a_threshold_is": "The least energy that an electron has to bring, for two parts at rest in their lowest forms. An ion can appear later than that, since no barrier or rate of breaking is calculated, and attachment happens only at the molecule's resonances, which aren't calculated either. A negative threshold means that the step gives out energy. To break a bond into neutrals or an ion pair, an electron usually has to excite the molecule first, which can take several eV more than the energy given. Only the breaks that are listed were calculated, and another, such as one within a ligand or the loss of H2 or HX, may need less.", "breaks": [{"parts": [{"species": "NbH2", "name": "niobium dihydride", "spins": {"NbH2": "quartet", "NbH2⁺": "quintet", "NbH2⁻": "quintet"}, "in_ωB97M-V_eV": {"adiabatic ionisation energy, to NbH2⁺ (rearranged)": 7.02, "adiabatic electron affinity": 0.94}, "notes": ["NbH2⁺ has 1 new H–H contact at a bonding distance (0.78 Å).", "In the search's def2-SVP, the lowest form with the neutral's bonds is a triplet 0.2 eV higher, which may not be a minimum."]}, {"species": "NtBu", "name": "tert-butylnitrene", "spins": {"NtBu": "triplet", "NtBu⁺": "doublet", "NtBu⁻": "doublet"}, "in_ωB97M-V_eV": {"adiabatic ionisation energy, to NtBu⁺ (rearranged)": 6.0, "adiabatic electron affinity": 0.28}, "notes": ["NtBu⁺ has 1 stretched or broken C–C bond (2.60 Å) and 1 new C–N contact at a bonding distance (1.42 Å)."]}], "thresholds": [{"bond dissociation energy at 0 K": "Nb(NtBu)H2 → NbH2 + NtBu", "eV": {"ωB97M-V": 5.52, "PBE0-D3(BJ)": 5.49, "r²SCAN-D4": 5.54, "B2GP-PLYP-D3(BJ)": 6.04, "CCSD(T)": 5.99}, "agreement": "They agree on its sign, and span 0.55 eV (10% of ωB97M-V's).", "of_which_eV": {"zero-point": -0.17, "spin–orbit": -0.02}}, {"dissociative ionisation": "e⁻ + Nb(NtBu)H2 → NbH2⁺ (rearranged) + NtBu + 2 e⁻", "eV": {"ωB97M-V": 12.54, "PBE0-D3(BJ)": 12.55, "r²SCAN-D4": 12.73, "B2GP-PLYP-D3(BJ)": 13.07, "CCSD(T)": 13.1}, "agreement": "They agree on its sign, and span 0.56 eV (4% of ωB97M-V's).", "of_which_eV": {"zero-point": -0.06, "spin–orbit": -0.02}, "dissociation_energy_of_Nb(NtBu)H2⁺_into_these_in_ωB97M-V_eV": 5.68}, {"dissociative ionisation": "e⁻ + Nb(NtBu)H2 → NbH2 + NtBu⁺ (rearranged) + 2 e⁻", "eV": {"ωB97M-V": 11.53, "PBE0-D3(BJ)": 11.41, "r²SCAN-D4": 11.45, "B2GP-PLYP-D3(BJ)": 12.05, "CCSD(T)": 12.14}, "agreement": "They agree on its sign, and span 0.73 eV (6% of ωB97M-V's).", "of_which_eV": {"zero-point": -0.17, "spin–orbit": -0.02}, "dissociation_energy_of_Nb(NtBu)H2⁺_into_these_in_ωB97M-V_eV": 4.66}, {"dissociative attachment": "e⁻ + Nb(NtBu)H2 → NbH2⁻ + NtBu", "eV": {"ωB97M-V": 4.58, "PBE0-D3(BJ)": 4.44, "r²SCAN-D4": 4.43, "B2GP-PLYP-D3(BJ)": 5.18, "CCSD(T)": 5.0}, "agreement": "They agree on its sign, and span 0.75 eV (16% of ωB97M-V's).", "of_which_eV": {"zero-point": -0.22, "spin–orbit": 0.0}, "dissociation_energy_of_Nb(NtBu)H2⁻_into_these_in_ωB97M-V_eV": 5.72}, {"dissociative attachment": "e⁻ + Nb(NtBu)H2 → NbH2 + NtBu⁻", "eV": {"ωB97M-V": 5.25, "PBE0-D3(BJ)": 5.29, "r²SCAN-D4": 5.26, "B2GP-PLYP-D3(BJ)": 5.8, "CCSD(T)": 5.66}, "agreement": "They agree on its sign, and span 0.55 eV (10% of ωB97M-V's).", "of_which_eV": {"zero-point": -0.25, "spin–orbit": -0.02}, "dissociation_energy_of_Nb(NtBu)H2⁻_into_these_in_ωB97M-V_eV": 6.38}, {"ion pair": "e⁻ + Nb(NtBu)H2 → NbH2⁻ + NtBu⁺ (rearranged) + e⁻", "eV": {"ωB97M-V": 10.58, "PBE0-D3(BJ)": 10.36, "r²SCAN-D4": 10.34, "B2GP-PLYP-D3(BJ)": 11.18, "CCSD(T)": 11.15}, "agreement": "They agree on its sign, and span 0.84 eV (8% of ωB97M-V's).", "of_which_eV": {"zero-point": -0.22, "spin–orbit": 0.0}}]}, {"parts": [{"species": "Nb(NtBu)H", "name": "(tert-butylimido)hydridoniobium", "spins": {"Nb(NtBu)H": "triplet", "Nb(NtBu)H⁺": "doublet", "Nb(NtBu)H⁻": "quartet"}, "in_ωB97M-V_eV": {"adiabatic ionisation energy": 6.51, "adiabatic electron affinity": 0.81}}, {"species": "H", "name": "hydrogen atom", "spins": {"H": "doublet", "H⁺": "singlet", "H⁻": "singlet"}, "in_ωB97M-V_eV": {"adiabatic ionisation energy": 13.45, "adiabatic electron affinity": 0.76}}], "thresholds": [{"bond dissociation energy at 0 K": "Nb(NtBu)H2 → Nb(NtBu)H + H", "eV": {"ωB97M-V": 3.01, "PBE0-D3(BJ)": 2.83, "r²SCAN-D4": 2.92, "B2GP-PLYP-D3(BJ)": 2.95, "CCSD(T)": 3.02}, "agreement": "They agree on its sign, and span 0.19 eV (6% of ωB97M-V's).", "of_which_eV": {"zero-point": -0.19, "spin–orbit": 0.0}}, {"dissociative ionisation": "e⁻ + Nb(NtBu)H2 → Nb(NtBu)H⁺ + H + 2 e⁻", "eV": {"ωB97M-V": 9.52, "PBE0-D3(BJ)": 9.41, "r²SCAN-D4": 9.54, "B2GP-PLYP-D3(BJ)": 9.41, "CCSD(T)": 9.56}, "agreement": "They agree on its sign, and span 0.15 eV (2% of ωB97M-V's).", "of_which_eV": {"zero-point": -0.16, "spin–orbit": -0.01}, "dissociation_energy_of_Nb(NtBu)H2⁺_into_these_in_ωB97M-V_eV": 2.66}, {"dissociative ionisation": "e⁻ + Nb(NtBu)H2 → Nb(NtBu)H + H⁺ + 2 e⁻", "eV": {"ωB97M-V": 16.46, "PBE0-D3(BJ)": 16.47, "r²SCAN-D4": 16.53, "B2GP-PLYP-D3(BJ)": 16.53, "CCSD(T)": 16.62}, "agreement": "They agree on its sign, and span 0.16 eV (1% of ωB97M-V's).", "of_which_eV": {"zero-point": -0.19, "spin–orbit": 0.0}, "dissociation_energy_of_Nb(NtBu)H2⁺_into_these_in_ωB97M-V_eV": 9.6}, {"dissociative attachment": "e⁻ + Nb(NtBu)H2 → Nb(NtBu)H⁻ + H", "eV": {"ωB97M-V": 2.2, "PBE0-D3(BJ)": 2.06, "r²SCAN-D4": 2.14, "B2GP-PLYP-D3(BJ)": 2.31, "CCSD(T)": 2.21}, "agreement": "They agree on its sign, and span 0.25 eV (11% of ωB97M-V's).", "of_which_eV": {"zero-point": -0.26, "spin–orbit": 0.0}, "dissociation_energy_of_Nb(NtBu)H2⁻_into_these_in_ωB97M-V_eV": 3.34}, {"dissociative attachment": "e⁻ + Nb(NtBu)H2 → Nb(NtBu)H + H⁻", "eV": {"ωB97M-V": 2.25, "PBE0-D3(BJ)": 2.25, "r²SCAN-D4": 2.24, "B2GP-PLYP-D3(BJ)": 2.44, "CCSD(T)": 2.3}, "agreement": "They agree on its sign, and span 0.20 eV (9% of ωB97M-V's).", "of_which_eV": {"zero-point": -0.19, "spin–orbit": 0.0}, "dissociation_energy_of_Nb(NtBu)H2⁻_into_these_in_ωB97M-V_eV": 3.38}, {"ion pair": "e⁻ + Nb(NtBu)H2 → Nb(NtBu)H⁺ + H⁻ + e⁻", "eV": {"ωB97M-V": 8.76, "PBE0-D3(BJ)": 8.83, "r²SCAN-D4": 8.86, "B2GP-PLYP-D3(BJ)": 8.9, "CCSD(T)": 8.83}, "agreement": "They agree on its sign, and span 0.14 eV (2% of ωB97M-V's).", "of_which_eV": {"zero-point": -0.16, "spin–orbit": -0.01}}]}], "notes": ["In ωB97M-V the lowest dissociative ionisation here is e⁻ + Nb(NtBu)H2 → Nb(NtBu)H⁺ + H + 2 e⁻, at 9.52 eV. It's the lowest in the other methods too.", "In ωB97M-V the lowest dissociative attachment here is e⁻ + Nb(NtBu)H2 → Nb(NtBu)H⁻ + H, at 2.20 eV. It's the lowest in the other methods too."]}, "structures": [{"species": "Nb(NtBu)H2", "spin": "doublet", "⟨S²⟩_in_ωB97M-V": 0.76, "in_ωB97X-D3(BJ)": {"parts": [{"part": "Nb", "count": 1, "Hirshfeld_charge_e": 0.6, "Hirshfeld_spin": 1.02}, {"part": "NtBu", "count": 1, "distances_Å": {"Nb–N": 1.72}, "Hirshfeld_charge_e": -0.21, "Hirshfeld_spin": -0.03}, {"part": "H", "count": 2, "distances_Å": {"Nb–H": 1.795}, "Hirshfeld_charge_e": -0.2, "Hirshfeld_spin": 0.01}], "angles_degrees": {"H–Nb–H": [118], "H–Nb–N": [103]}, "zero_point_energy_eV": 3.78, "atoms_Å": "Nb 0.000 0.000 0.000; C -3.826 -0.225 0.462; C -2.804 -1.368 0.529; C -3.090 -2.410 -0.561; C -2.818 -2.021 1.917; N -1.487 -0.811 0.297; H -3.600 0.534 1.226; H -3.793 0.259 -0.526; H -4.845 -0.607 0.634; H -3.053 -1.941 -1.557; H -2.342 -3.217 -0.528; H -4.088 -2.854 -0.418; H -2.067 -2.825 1.972; H -2.586 -1.276 2.693; H -3.808 -2.454 2.130; H -0.245 0.677 -1.644; H 0.101 1.152 1.373"}}, {"species": "Nb(NtBu)H2⁺", "spin": "triplet", "⟨S²⟩_in_ωB97M-V": 2.02, "spins_relaxed": ["singlet", "triplet"], "electronic_energies_of_other_low_spins_over_this_one_eV": {"singlet": {"ωB97M-V": 0.2, "PBE0-D3(BJ)": 0.21, "r²SCAN-D4": 0.06, "B2GP-PLYP-D3(BJ)": -0.32}}, "starts_relaxed": {"by the learned potential": 44, "by DFT": 5}, "in_ωB97X-D3(BJ)": {"parts": [{"part": "Nb", "count": 1, "Hirshfeld_charge_e": 0.87, "Hirshfeld_spin": 1.88}, {"part": "NtBu", "count": 1, "distances_Å": {"Nb–N": 1.888}, "Hirshfeld_charge_e": 0.1, "Hirshfeld_spin": 0.1}, {"part": "H", "count": 1, "distances_Å": {"Nb–H": 2.693}, "Hirshfeld_charge_e": 0.16, "Hirshfeld_spin": 0.01}, {"part": "H", "count": 1, "distances_Å": {"Nb–H": 1.743}, "Hirshfeld_charge_e": -0.14, "Hirshfeld_spin": 0.01}], "angles_degrees": {"H–Nb–H": [92], "H–Nb–N": [16, 98]}, "zero_point_energy_eV": 3.929, "atoms_Å": "Nb 0.000 0.000 0.000; C -3.296 0.971 -1.458; C -2.300 -0.188 -1.533; C -2.594 -1.114 -2.715; C -2.298 -0.990 -0.213; N -0.919 0.337 -1.615; H -3.093 1.612 -0.587; H -3.225 1.592 -2.364; H -4.327 0.592 -1.390; H -2.565 -0.547 -3.658; H -1.857 -1.928 -2.778; H -3.598 -1.554 -2.619; H -1.718 -1.931 -0.281; H -1.990 -0.368 0.681; H -3.311 -1.283 0.096; H -0.703 0.878 -2.447; H -0.144 1.594 0.690"}}, {"species": "Nb(NtBu)H2⁻", "spin": "triplet", "⟨S²⟩_in_ωB97M-V": 2.01, "spins_relaxed": ["singlet", "triplet"], "electronic_energies_of_other_low_spins_over_this_one_eV": {"singlet": {"ωB97M-V": 0.22, "PBE0-D3(BJ)": 0.24, "r²SCAN-D4": 0.12, "B2GP-PLYP-D3(BJ)": 0.17, "note": "This is a mixture of spins (⟨S²⟩ is 0.84 in ωB97M-V), so the pure singlet's gap may differ much. It's probably about twice as large."}}, "starts_relaxed": {"by the learned potential": 52, "by DFT": 5}, "in_ωB97X-D3(BJ)": {"parts": [{"part": "Nb", "count": 1, "Hirshfeld_charge_e": 0.15, "Hirshfeld_spin": 1.95}, {"part": "NtBu", "count": 1, "distances_Å": {"Nb–N": 1.789}, "Hirshfeld_charge_e": -0.57, "Hirshfeld_spin": 0.0}, {"part": "H", "count": 2, "distances_Å": {"Nb–H": 1.904}, "Hirshfeld_charge_e": -0.29, "Hirshfeld_spin": 0.03}], "angles_degrees": {"H–Nb–H": [125], "H–Nb–N": [117, 118]}, "zero_point_energy_eV": 3.667, "atoms_Å": "Nb 0.000 0.000 0.000; C -3.769 1.289 -0.467; C -3.028 0.767 0.778; C -3.026 1.861 1.864; C -3.756 -0.480 1.317; N -1.684 0.423 0.429; H -4.814 1.570 -0.237; H -3.244 2.171 -0.868; H -3.771 0.514 -1.250; H -2.487 1.499 2.754; H -2.494 2.751 1.490; H -4.051 2.153 2.159; H -4.801 -0.254 1.601; H -3.757 -1.270 0.549; H -3.223 -0.869 2.199; H 1.397 0.819 1.000; H 0.255 -1.240 -1.420"}}], "notes_on_the_results": {"doubts": ["ωB97M-V is 0.61 eV from CCSD(T) for e⁻ + Nb(NtBu)H2 → NbH2 + NtBu⁺ (rearranged) + 2 e⁻ (and over 0.35 eV for 5 more thresholds), so the main value is unsure.", "CCSD(T) is unsure, since its triples move it by 0.81 eV for e⁻ + Nb(NtBu)H2 → NbH2⁺ (rearranged) + NtBu + 2 e⁻ (and over 0.6 eV for 1 more threshold).", "The double hybrid lies 0.60 eV outside the other functionals' range for e⁻ + Nb(NtBu)H2 → NbH2⁻ + NtBu⁺ (rearranged) + e⁻. Either side may be wrong, as where one determinant describes a species badly.", "The methods disagree on the spin of Nb(NtBu)H2⁺: the singlet is lower in B2GP-PLYP-D3(BJ), by up to 0.32 eV. The relaxed Nb(NtBu)H2⁺ is taken as the triplet in every method.", "The doublet of Nb(NtBu)H⁻ lies too close to its quartet to be sure of its spin."]}, "run_times": ["ωB97X-D3(BJ) relaxations of a neutral species, with its vibrations, and its single points in four functionals and with spin–orbit coupling, and its ions at that structure, its Hartree–Fock orbitals and its dipole in small fields, in PySCF, 2 runs (16 to 17 atoms): 1,083 to 1,207 s each on 8 vCPUs (AMD EPYC).", "CCSD(T) in a quadruple-zeta basis, in PySCF, 12 runs (16 to 17 atoms): 657 to 7,174 s each on 16 vCPUs (AMD EPYC, Intel Xeon).", "search over the ions' shapes, conformers and spins, with the learned potential OrbMol-v2, 4 runs (3 to 17 atoms): 15 to 147 s each on 4 vCPUs (AMD EPYC).", "ωB97X-D3(BJ) relaxations of a cation, with its vibrations, and its single points in four functionals and with spin–orbit coupling, in PySCF, 2 runs (16 to 17 atoms): 576 to 623 s each on 8 vCPUs (AMD EPYC).", "ωB97X-D3(BJ) relaxations of an anion, with its vibrations, and its single points in four functionals and with spin–orbit coupling, in PySCF, 2 runs (16 to 17 atoms): 1,347 to 1,949 s each on 8 vCPUs (AMD EPYC).", "search over shapes, conformers and spins, with the learned potential OrbMol-v2, 3 runs (3 to 16 atoms): 16 to 39 s each on 4 vCPUs (AMD EPYC, Intel Xeon).", "ωB97X-D3(BJ) relaxations of a neutral species, with its vibrations, and its single points in four functionals and with spin–orbit coupling, and its ions at that structure, its Hartree–Fock orbitals and its dipole in small fields, in PySCF, 3 runs (1 to 14 atoms): 6 to 732 s each on 4 vCPUs (AMD EPYC).", "CCSD(T) in a quadruple-zeta basis, in PySCF, 6 runs (1 to 3 atoms): 4 to 90 s each on 4 vCPUs (AMD EPYC).", "ωB97X-D3(BJ) relaxations of a cation, with its vibrations, and its single points in four functionals and with spin–orbit coupling, in PySCF, 3 runs (1 to 14 atoms): 4 to 588 s each on 4 vCPUs (AMD EPYC, Intel Xeon).", "ωB97X-D3(BJ) relaxations of an anion, with its vibrations, and its single points in four functionals and with spin–orbit coupling, in PySCF, 3 runs (1 to 14 atoms): 4 to 656 s each on 4 vCPUs (AMD EPYC).", "CCSD(T) in a quadruple-zeta basis, in PySCF, 6 runs (14 atoms): 559 to 909 s each on 8 vCPUs (AMD EPYC, Intel Xeon)."]}